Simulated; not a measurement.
{"formula": "BiIn2Se4", "space_group": "P4/nnc", "property": "point defect", "of": {"defect": "Sb on Se's site"}, "method": {"name": "r²SCAN+rVV10 supercell at one k-point, searched from several starting structures in PBEsol, corrected for its size, and set against HSE06's band edges", "program": "VASP 6.6.1, with our DFT code for the band edges and the permittivity, and pydefect 0.10.1 for the correction", "known_error": "Twenty-four acceptors' levels were 0.26 eV from measured ones on average, and mostly too deep, and localised holes were up to 0.8 eV too deep; formation energies were 0.5 eV off for Schottky and Frenkel pairs, nearly all in halides, and a like calculation of neutral oxygen vacancies was 0.8 eV off."}, "notes": ["Charges from +3 to −1 were calculated, in a supercell of 56 atoms whose images lie 11.1 Å apart. There, at one mean-value k-point, away from Γ, VASP relaxed 16 defect structures with PBEsol, and then, with r²SCAN+rVV10, the best at each charge that the defect held. A relaxation stops, often at its first step in the second functional, once it is predicted to gain under 4 meV more in the first or 8 meV in the second, and that gain is counted. One that runs out of steps may have up to 50 meV left. The size correction (after Kumagai and Oba) uses a static permittivity of 10.6 to 19.8 by axis.", "The remaining notes are on the crystal's structure and ground state.", "Without spin–orbit coupling, the gap in r²SCAN+rVV10 of a compound of Pb, Bi or Po can be far wider than the real one, as it is in PbTe and Bi₂Te₃.", "With spin–orbit coupling a gap in r²SCAN+rVV10 is usually too narrow, so it needn't be nearer the real one than the gap without."], "caution": "Some of these results are doubtful; see the notes after them.", "values": {"host_band_gap_eV": 2.29, "stable_charges": [3, 2, 1, 0, -1], "transition_levels": [{"charges": "+3/+2", "above_valence_band_eV": 0.35, "below_conduction_band_eV": 1.94}, {"charges": "+2/+1", "above_valence_band_eV": 0.38, "below_conduction_band_eV": 1.91}, {"charges": "+1/0", "above_valence_band_eV": null, "below_conduction_band_eV": null}, {"charges": "0/-1", "above_valence_band_eV": 0.77, "below_conduction_band_eV": 1.52, "kind": "hole localised at the defect"}], "formation_energy_with_fermi_level_at_valence_band_top_eV": {"+3": 0.0, "+2": 0.36, "+1": 0.74, "0": 1.15, "-1": 1.93}, "formation_energy_with_fermi_level_in_mid_gap_eV": 0.78, "growth_for_these_energies": {"favours_the_defect": "most", "chemical_potentials_from_elements_at_0_K_eV": {"Sb": 0.0, "Se": -0.74}, "in_equilibrium_with": ["elemental Sb", "solid BiInSe (structure by analogy)", "solid In₂Se₃ (structure by analogy)"]}, "unpaired_electrons": {"+3": 0, "+2": 1, "+1": 0, "0": 1, "-1": 0}}, "structure": {"origin_choice": 2, "cell": {"a": 7.837, "c": 13.611}, "sites": [["Bi", "4e", 0.25, 0.25, 0.1322], ["In", "4c", 0.25, 0.75, 0.75], ["In", "4d", 0.25, 0.75, 0], ["Se", "16k", 0.064, 0.5789, 0.1257]], "relaxed_in": "r²SCAN+rVV10", "starting_structure": "a guess, made by putting other elements into another crystal's structure, and relaxing or resizing it with learned potentials"}, "ground_state": {"method": "r²SCAN+rVV10", "program": "our DFT code", "energy_above_hull_meV_per_atom": 0, "magnetic_order": "none"}, "notes_on_the_results": {"notes": ["Aligned by the mean electrostatic potential, HSE06's valence-band top lies 0.19 eV below r²SCAN+rVV10's, and its conduction-band bottom 0.16 eV above r²SCAN+rVV10's, whose gap is 1.94 eV with the supercell's settings. These values leave out spin–orbit coupling, which narrows the ground state's gap by 0.46 eV. Unless it is said below, a deep level stays put while those edges move, so its depth changes by that edge's shift.", "The level (+1/0) isn't settled, since if the localised hole comes out too deep, it comes out too near the valence band. The crossing (+1/−1) doesn't depend on that, and lies 0.60 eV above the valence-band top. At the level (0/−1) the hole is localised on and around one Sb (one with 1 Bi and 2 In neighbours). Its energy is taken from the orbital that it empties, in the distorted cell with that orbital filled, since r²SCAN would spread it out, and moves with the valence-band top from r²SCAN to HSE06. In our tests holes that spread this far over their neighbours came out 0.2 to 0.3 eV too deep in a cell of the usual size.", "At a charge of −1, it has 2 In at 2.76 Å and 1 Bi at 2.99 Å, where Se had 2 In at 2.61 Å and 1 Bi at 2.96 Å, and lies 0.4 Å off the site. At a charge of +1, it has 2 In at 2.80 Å and 1 Bi at 2.95 Å, where Se had 2 In at 2.61 Å and 1 Bi at 2.96 Å, and lies 0.4 Å off the site, and one Bi atom has moved 1.0 Å away from the defect's site. At a charge of +2, with one unpaired electron and 57% of the atoms' spin on one Sb and one Se, it has 2 In at 2.79 Å and 1 Bi at 3.08 Å, where Se had 2 In at 2.61 Å and 1 Bi at 2.96 Å, and lies 0.3 Å off the site, and one Bi atom has moved 1.3 Å off its site. At a charge of +3, it has 2 In at 2.79 Å and 1 Bi at 2.96 Å, where Se had 2 In at 2.61 Å and 1 Bi at 2.96 Å, and lies 0.4 Å off the site, and one Bi atom has moved 1.3 Å off its site. At a charge of 0 the defect has the localised hole. 27% of its orbital is on one Sb, with 20% on one Se and 19% on one Bi, up to 5.4 Å away. The Sb's 2 bonds to In, of 2.76 Å, lengthen by 0.04 Å, and its bond to Bi, of 2.99 Å, lengthens by 0.05 Å.", "The following capture's numbers are only for information, and aren't settled, since the carrier is loosely trapped, and in GaN such a one's emission came out 0.8 eV too low. At a charge of 0 the defect can capture an electron from the conduction-band bottom, which frees 1.52 eV. The atoms then move, by 5.2 amu^½ Å in mass-weighted distance, and give 0.32 eV to phonons, so the emission peaks at 1.20 eV. Of that relaxation, 0.10 eV is the correction for the cell's size, mostly for the ions' polarisation beyond it. The motion and its forces are only those within the cell. By the forces that set off that motion, the phonons' mean energy is 16 meV, and so the Huang–Rhys factor is 20. That makes the band 0.17 eV wide at half its height in the cold, and 0.31 eV at 300 K. The two states' parabolas cross 1.1 eV up, which is the classical barrier to capture without light. Any error in HSE06's gap passes into these energies.", "At a charge of +3 at least one starting structure didn't settle, or rearranged the whole cell, and is left out.", "These numbers aren't settled, and are only for information. Counted from the valence-band top, the runs put the level (+1/0) at 0.42 eV.", "With the Fermi level less than 0.36 eV below the conduction-band bottom its energy is below zero, so it would form until it had pushed the Fermi level back.", "The charges +2, +1 and 0 are stable by 0.18 eV at most, which is within this method's error, so they may not all be stable. Only the nearest neighbours are listed, so longer bonds may be left out.", "The remaining notes are on the crystal's structure and ground state.", "The ground state's band edges weren't searched for again with spin–orbit coupling, so its gap with that may be too wide."]}, "run_times": {"this_property": ["Our DFT code, r²SCAN single point (28 atoms, 18 k-points): 26 s on 4 vCPUs (AMD EPYC).", "Our DFT code, r²SCAN single point (28 atoms, 75 k-points): 13 s on 16 vCPUs (AMD EPYC).", "Our DFT code, r²SCAN single point with band energies, 3 runs (28 atoms, 18 k-points): from 14 s (bands at 16 k-points) to 36 s (bands at 17 k-points) on 16 vCPUs (AMD EPYC), summing to 68 s.", "Our DFT code, HSE06 single point with band energies (28 atoms, 18 k-points, bands at 2 k-points): 4.2 min on 32 vCPUs (AMD EPYC).", "Our DFT code, r²SCAN single point with band energies (28 atoms, 32 k-points, bands at 4 k-points): 14 s on 16 vCPUs (AMD EPYC).", "Our DFT code, r²SCAN DFPT Γ-point phonons, permittivity and Born charges with their ground state (28 atoms, 16 k-points, further k-points of its own for the field's response): 2.0 min on 16 vCPUs (AMD EPYC).", "pydefect, finite-size charge corrections, 47 runs: 2 to 4 s each on 4 vCPUs, summing to 2.0 min.", "Its runs, timed or not, include those on the perfect crystal, and any on an element, but not those behind its hull of competing phases."]}}